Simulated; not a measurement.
{"formula": "In2S3", "space_group": "C2/m", "property": "one free layer's structure and bands, and the energy to peel it off the crystal", "method": {"name": "r²SCAN+rVV10, with HSE06 for the gap that is marked so", "program": "dft", "known_error": "In our tests its exfoliation energies lay within the wide scatter of measurements for three crystals and 35% under the one measurement for a fourth, the gaps of 11 monolayers were on average a fifth narrower than tunnelling spectra give on a substrate (which itself narrows them), and the ionisation energies of three dichalcogenides were within 0.15 eV of the usual values on a substrate, so that with the narrow gaps their affinities came out 0.4 to 0.6 eV too large, while wide-gap BN's ionisation energy was 1.5 eV too small. Those tests were all without HSE06."}, "notes": ["Here k is in the reciprocal vectors of the layer's cell.", "The layer's values leave out spin–orbit coupling.", "The shortest contact between the crystal's layers is S–S.", "The layer was relaxed with about 14 Å of vacuum between its images, keeping its symmetry, and wasn't tested for distortions or unstable vibrations. Its cell is converged to about 0.3% by its stress, with any steps made between relaxations in fixed cells.", "The space group and the ground state are the bulk crystal's, as are the sizes of the errors in the later notes, though their warnings about the method hold for the layer too."], "caution": "Some of these results are doubtful; see the notes after them.", "structure": {"free_layer": {"layer_group_in_its_standard_setting": "c2/m11", "cell": {"a": 3.801, "b": 6.792, "gamma": 106.25}, "columns": ["element", "x", "y", "height_Å"], "atoms": [["In", 0.9376, 0.8752, -3.223], ["In", 0.6629, 0.3257, -1.103], ["In", 0.3371, 0.6743, 1.103], ["In", 0.0624, 0.1248, 3.223], ["S", 0.3755, 0.751, -4.391], ["S", 0.1255, 0.251, -2.69], ["S", 0.8572, 0.7144, -0.779], ["S", 0.1428, 0.2856, 0.779], ["S", 0.8745, 0.749, 2.69], ["S", 0.6245, 0.249, 4.391]], "relaxed_in": "r²SCAN+rVV10"}, "bulk_crystal": {"cell": {"a": 13.054, "b": 3.811, "c": 10.194, "beta": 92.98}, "sites": [["In", "4i", 0.0752, 0, 0.3154], ["In", "4i", 0.342, 0, 0.1084], ["S", "4i", 0.1145, 0, 0.7364], ["S", "4i", 0.1465, 0, 0.077], ["S", "4i", 0.3562, 0, 0.5709]], "relaxed_in": "r²SCAN+rVV10", "starting_structure": "a calculated one from the Alexandria database"}}, "values": {"exfoliation_energy_meV_per_Å2": 19.4, "exfoliation_energy_meV_per_atom": 48, "layer_band_gap_eV": 1.6, "layer_gap_is_direct": false, "layer_least_direct_gap_eV": 1.88, "layer_valence_top_at": "a point near k = (0.44, −0.1)", "layer_conduction_bottom_at": "Γ", "layer_band_gap_hse06_eV": 2.22, "layer_ionisation_energy_eV": 6.98, "layer_electron_affinity_eV": 5.38, "layer_magnetic_order": "none", "layer_thickness_between_outermost_nuclei_Å": 8.78, "layer_strain_when_freed_percent": {"least": -0.2, "greatest": -0.1}, "layer_spacing_in_the_crystal_Å": 10.18, "shortest_contact_between_layers_Å": 3.6}, "ground_state": {"method": "r²SCAN+rVV10", "program": "dft", "energy_above_hull_meV_per_atom": 131, "magnetic_order": "none"}, "notes_on_the_results": {"notes": ["Where the edges lie is less sure than the gap, since other valleys may come close.", "In HSE06, by the DFT code, at the same positions and without spin–orbit coupling, the layer's gap is 2.22 eV, indirect by 0.25 eV. The crystal's gap in HSE06 is 1.59 eV.", "The remaining notes are on the crystal's structure and ground state.", "The crystal lies 131 meV per atom above another structure of this formula, a measured one (COD 4000813) in space group I4_1/amd.", "At its size, the gap in r²SCAN+rVV10 is typically 20 to 40% too narrow, by our tests, and can be under half the real one."]}, "run_times": {"this_property": ["r²SCAN+rVV10 single point, 5 runs (10 atoms): from 14 s (36 k-points, cell with vacuum) to 22 s (108 k-points) on 4 vCPUs (Intel Xeon), summing to 83 s.", "r²SCAN+rVV10 single point, 5 runs (10 atoms, 108 k-points): 4 to 18 s each on 16 vCPUs, summing to 46 s.", "r²SCAN+rVV10 relaxation in a fixed cell, 4 runs (10 atoms, 36 k-points, cell with vacuum): from 10 s (4 steps) to 14 s (5 steps) on 16 vCPUs (Intel Xeon), summing to 45 s.", "r²SCAN+rVV10 single point with band energies, 2 runs (10 atoms, 36 k-points, cell with vacuum): 7 s (bands at 25 k-points) and 16 s (bands at 48 k-points) on 16 vCPUs.", "HSE06 single point with band energies (10 atoms, 20 k-points, bands at 2 k-points, cell with vacuum): 29 s on 32 vCPUs (Intel Xeon).", "HSE06 single point with band energies (10 atoms, 81 k-points, bands at 1 k-point): 11 s on 16 vCPUs (AMD EPYC).", "Together these used 54 vCPU-minutes."]}}